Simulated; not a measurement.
{"formula": "LiV3I8", "space_group": "R-3m", "property": "Bader charges", "method": {"name": "r²SCAN+U+rVV10 (U = 1 eV on V), with Bader's analysis of the density", "program": "our DFT code", "known_error": "In our tests on over 100 crystals, our DFT code's and VASP's mean charges of an element differed by 0.01 e in the median, and by about 0.3 e at most, in perchlorates, where our DFT code's match a calculation with all the electrons."}, "notes": ["A Bader charge is not an oxidation state: in a salt it's usually smaller, and in an alloy it also counts how the atoms share the space.", "Our own script averages the atoms' charges, and gives any maximum of the density on a bond between two like atoms of a non-metal or metalloid to those atoms.", "Electrons between the atoms, as in an electride, count as an atom's unless the density has a maximum there.", "The values leave out spin–orbit coupling.", "The remaining notes are on the crystal's structure and ground state.", "r²SCAN+U+rVV10 can choose the wrong magnetic order, or give one to a crystal that really has none."], "caution": "The crystal's structure or ground state is in some doubt; see the notes after the results.", "values": {"mean_charges_e": {"Li": 0.9, "V": 1.29, "I": -0.6}, "mean_basin_volumes_Å3": {"Li": 3.9, "V": 12.7, "I": 42.9}}, "structure": {"cell": {"a": 8.156, "c": 20.089}, "sites": [["Li", "3a", 0, 0, 0], ["V", "9e", 0.5, 0, 0], ["I", "6c", 0, 0, 0.2526], ["I", "18h", 0.162, 0.838, 0.5869]], "relaxed_in": "r²SCAN+U+rVV10 (U = 1 eV on V)", "starting_structure": "a guess, made by putting other elements into another crystal's structure, and relaxing or resizing it with learned potentials"}, "ground_state": {"method": "r²SCAN+U+rVV10", "program": "our DFT code", "energy_above_hull_meV_per_atom": 4, "magnetic_order": "ferromagnetic"}, "notes_on_the_results": {"notes": ["The remaining notes are on the crystal's structure and ground state.", "The ground state's Fermi level lies about 0.2 eV below a gap of about 1.9 eV, with 1 hole between them for every 12 atoms.", "The crystal comes out as a metal with its U, which suits insulators: a U favours moments, and an order of charges or orbitals that would open a gap can be missed."]}, "run_times": {"this_property": ["Our DFT code, r²SCAN+U+rVV10 single point with Bader charges (12 atoms, 400 k-points, spin-polarised): 99 s on 16 vCPUs (Intel Xeon)."]}}